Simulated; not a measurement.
{"formula": "GeSi3O8", "space_group": "P3_221", "property": "large polarons", "method": {"name": "r²SCAN, by Fröhlich's model and Feynman's solution of it, from the band masses, the Born charges and the vibrations at Γ", "program": "dft", "known_error": "In our tests on six simple semiconductors and halides, the electrons' coupling lay within 20% of the value that follows from measurements in five (listed by Devreese, arXiv:cond-mat/0004497) and was half of it in CuCl (whose measured phonon we took from memory), and holes, edges of d or f bands and compounds of Pb, Bi or Po weren't tested."}, "notes": ["Masses are in electron masses, at the polar phonons' energy from each band edge, and α is the Fröhlich coupling. The model leaves out short-range forces, which can trap a carrier whatever its α.", "The remaining notes are on the crystal's structure and ground state.", "The gap in r²SCAN is typically 20 to 30% too narrow, by our tests."], "values": {"electron_frohlich_coupling": 1.81, "electron_polaron_binding_meV": 169, "electron_polaron_mass_m_e": 0.8, "hole_frohlich_coupling": 8.6, "hole_polaron_binding_meV": null, "hole_polaron_mass_m_e": null, "mean_longitudinal_polar_phonon_meV": 91}, "structure": {"cell": {"a": 9.877, "c": 5.465}, "sites": [["Ge", "3a", 0.2359, 0, "2/3"], ["Si", "3a", 0.7296, 0, "2/3"], ["Si", "6c", 0.232, 0.5026, 0.6811], ["O", "6c", 0.0582, 0.8527, 0.5585], ["O", "6c", 0.0658, 0.3701, 0.5717], ["O", "6c", 0.1408, 0.7072, 0.2306], ["O", "6c", 0.2095, 0.6407, 0.7957]], "relaxed_in": "r²SCAN", "starting_structure": "an ordered model of a disordered alloy, made by putting other elements into a structure from the Materials Project or the Crystallography Open Database and relaxing it with the learned potential PET-OMat"}, "ground_state": {"method": "r²SCAN", "program": "dft", "energy_above_hull_meV_per_atom": 22, "magnetic_order": "none"}, "notes_on_the_results": {"notes": ["ε∞ is 2.50 and ε₀ is 4.82, and 1/ε∞ − 1/ε₀, as a mean over directions, is 0.192. The longitudinal polar modes that screen most lie between 43 and 149 meV. One mean stands for them only roughly.", "Electrons, at Γ: the conductivity mass is 0.57, and α uses ⟨√m⟩² = 0.55. Summed over the polar modes, α is 1.81, and with a mean phonon of 91 meV the length √(ħ/2mω) is 8.7 Å. The polaron is bound by 169 meV, and its mass is 0.80.", "Holes, at K: the conductivity mass is 16, and α uses ⟨√m⟩² = 13. Summed over the polar modes, α is 8.60, and with a mean phonon of 91 meV the length √(ħ/2mω) is 1.8 Å. The polaron is bound by 982 meV, and its mass is 940. With the band's anisotropy, the coupling adds to the polaron's mass, to first order, as α = 9.96 would in a round band. By direction and band, the masses run from about 4.6 to 22 or more, so one mass stands for them only roughly. The polaron's binding and mass count as no value, since so strongly coupled a carrier may well trap itself and hop, which a large polaron's model doesn't describe. Many carriers would lie further from the edge than the band was followed, so the conductivity mass and the polaron's mass are rough. Another valley at A, 0.09 eV further from the gap, is left out.", "Each band within 0.12 eV of an edge is calculated out to 0.4 Å⁻¹ from it, and interpolated smoothly between the calculated directions. The conductivity mass is from the carriers' mean squared speed in those bands, by Boltzmann's weights. Their kT is set to two fifths of the phonons' energy, so that a parabolic band's current would be carried at that energy.", "For the coupling and the range of masses, a band is taken as a parabola in each direction, which understates α and the polaron's mass where it flattens further out. Where it doesn't reach the phonons' energy, the parabola is fitted where it comes nearest to that, and is rough. In the coupling, a split-off band counts by its Boltzmann factor at 300 K, or is left out if it's over 0.04 eV away and flat in some direction. A polaron's mass is the conductivity mass times the factor that Feynman's whole solution gives for the ellipsoid that best fits its band."]}, "run_times": {"this_property": ["r²SCAN DFPT Γ-point phonons, permittivity and Born charges with their ground state (36 atoms, 36 k-points, 36-point k-mesh for the density and further k-points of its own for the field's response): 1.9 min on 16 vCPUs (AMD EPYC).", "r²SCAN single point with band energies, 2 runs (36 atoms, 36 k-points): 33 s (bands at 56 k-points) and 35 s (bands at 71 k-points) on 16 vCPUs (AMD EPYC).", "r²SCAN single point with band energies, 4 runs (36 atoms, 36 k-points): from 20 s to 27 s (both of those: bands at 3 k-points) on 4 vCPUs (AMD EPYC), summing to 95 s.", "Together these used 56 vCPU-minutes."]}}